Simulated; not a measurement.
{"formula": "La4Ir3", "space_group": "C2/m", "property": "plasma frequency and Fermi velocity", "method": {"name": "r²SCAN", "program": "The DFT code and BoltzTraP2 26.3.1", "known_error": "In our tests on 28 metals, its plasma frequencies missed the measured ones by 13% in the median and were mostly too high, most of all in the magnets Fe and FeSn, at 1.7 and 2.6 times the measured."}, "notes": ["BoltzTraP2 interpolated the bands from 783 irreducible k-points. The sums over the Fermi surface are at 300 K, without spin–orbit coupling. The plasma frequency is Drude's, unscreened. All electrons are taken to have one mean free path λ, which isn't calculated. Correlations that make electrons heavier are left out."], "structure": {"cell": {"a": 14.397, "b": 4.393, "c": 7.401, "beta": 120.89}, "sites": [["La", "4i", 0.1365, 0, 0.8001], ["La", "4i", 0.3768, 0, 0.7069], ["Ir", "2a", 0, 0, 0], ["Ir", "4i", 0.2407, 0, 0.2404]], "relaxed_in": "r²SCAN", "starting_structure": "a calculated one from the Alexandria database"}, "values": {"plasma_frequency_eV": 3.26, "rms_fermi_velocity_1e5_m_per_s": 4.32, "resistivity_times_mean_free_path_1e-16_ohm_m2": 21.2, "lowest_plasma_frequency_eV": 3.19, "highest_plasma_frequency_eV": 3.33, "resistivity_times_mean_free_path_along_best_axis_1e-16_ohm_m2": 20.2, "resistivity_times_mean_free_path_along_worst_axis_1e-16_ohm_m2": 21.9}, "ground_state": {"method": "r²SCAN", "program": "dft", "energy_above_hull_meV_per_atom": 19, "magnetic_order": "none"}, "notes_on_the_results": {"notes": ["The plasma frequency is 3.33 eV at 9° from [10−1], 3.24 along b and 3.19 at 28° from the normal to the ab plane, with a root mean square of 3.26. On their own k-mesh, these sums have 0.62 states per eV and atom at the Fermi level.", "The resistivity times λ is 20.2 × 10⁻¹⁶ Ω m² at 7° from the normal to the ab plane, 21.4 along b and 21.9 at 7° from a, with a harmonic mean of 21.2.", "The remaining notes are on the crystal's structure and ground state.", "The crystal lies 19 meV per atom above another structure of this formula, one built by analogy with a form of La₄Rh₃, in space group I-43d."]}, "run_times": {"this_property": ["r²SCAN single point with band energies, 5 runs (7 atoms, 240 k-points): from 16 s (bands at 320 k-points) to 29 s (bands at 783 k-points) on 16 vCPUs (Intel Xeon), summing to 1.8 min.", "BoltzTraP2, band interpolation and Boltzmann transport, 3 runs (7 atoms, 4 bands): from 2 s (112 irreducible k-points) to 4 s (783 irreducible k-points) on 4 vCPUs (AMD EPYC), summing to 10 s.", "Together these used 29 vCPU-minutes."]}}